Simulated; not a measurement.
{"formula": "Mg2Pt3Al9", "space_group": "Cmcm", "property": "relaxed structure and formation energy", "method": {"name": "r²SCAN", "program": "dft", "known_error": "On alloys and other crystals with few anions or none in our tests, it missed measured formation enthalpies by 0.05 eV per atom and volumes by 1.5% on average. Its competing phases and elements may have used any of our builds. Put on one zero, their energies agreed within 0.13 meV per atom in nine of ten, but about one magnetic run in fifty ended in another state."}, "notes": ["A learned potential took the relaxation's first steps, and DFT finished it. No distortion of lower symmetry was looked for, except any that an order of spins or orbitals brings, so the crystal may be unstable against one.", "The values with spin–orbit coupling rest on a further run, with no atom moved. All the others leave it out.", "The hull is built from a list of measured and predicted phases of these elements, in the same method. Most of those were relaxed by a learned potential and then loosely by DFT, which in a few left the potential's cell as it was.", "In our tests the cohesive energies of 22 transition metals missed by 0.4 eV per atom on average, and a compound carries its elements' errors in proportion.", "The states at the Fermi level are averaged over about 0.1 eV.", "A label such as Pt1 counts that element's sites, in the structure's order.", "The formation energy is relative to hcp Mg, fcc Pt and fcc Al.", "Our list of phases has no other structure of this formula, so none was compared."], "structure": {"cell": {"a": 12.958, "b": 7.512, "c": 9.365}, "sites": [["Mg", "8g", 0.1619, 0.166, 0.25], ["Pt", "4a", 0, 0, 0], ["Pt", "8e", 0.3296, 0, 0], ["Al", "4c", 0, 0.8722, 0.25], ["Al", "8f", 0, 0.3307, 0.066], ["Al", "8g", 0.1048, 0.5572, 0.25], ["Al", "16h", 0.1689, 0.1657, 0.5795]], "relaxed_in": "r²SCAN", "before_relaxation": {"source": "a guess, made by putting other elements into another crystal's structure, and relaxing or resizing it with learned potentials", "space_group": "Cmcm", "cell": {"a": 12.934, "b": 7.518, "c": 9.367}, "sites": [["Mg", "8g", 0.1584, 0.1602, 0.25], ["Pt", "4a", 0, 0, 0], ["Pt", "8e", 0.3294, 0, 0], ["Al", "4c", 0, 0.8671, 0.25], ["Al", "8f", 0, 0.3314, 0.0639], ["Al", "8g", 0.1062, 0.554, 0.25], ["Al", "16h", 0.1691, 0.1674, 0.5803]]}}, "values": {"formation_energy_eV_per_atom": -0.634, "energy_above_hull_meV_per_atom": 28, "cohesive_energy_eV_per_atom": 4.4, "band_gap_eV": 0.0, "states_at_fermi_level_per_eV_per_atom": 0.17, "unenhanced_sommerfeld_coefficient_mJ_per_K2_per_mol_of_atoms": 0.4, "density_g_per_cm3": 6.39, "volume_Å3_per_atom": 16.28, "magnetic_order": "none", "formation_energy_with_spin_orbit_eV_per_atom": -0.63, "band_gap_with_spin_orbit_eV": 0.0, "states_at_fermi_level_with_spin_orbit_per_eV_per_atom": 0.17, "dimensions_of_bonding": 3, "is_polar": false, "nearest_neighbours_Å": {"Pt–Al": 2.53, "Mg–Al": 2.96}, "neighbours": {"Mg": "11 Al at 2.96 to 3.13 Å and 6 Pt (2 at 3.38 and 4 at 3.43 Å)", "Pt1": "8 Al (2 at 2.53, 2 at 2.56 and 4 at 2.63 Å) and 4 Mg at 3.38 Å", "Pt2": "8 Al (2 at 2.53, 2 at 2.54 and 4 at 2.62 Å)", "Al1 and Al3": "2 Pt at 2.53 Å, 6 Al at 2.72 to 2.78 Å and 2 Mg at 3.03 to 3.13 Å", "Al2": "3 Pt (1 at 2.56 and 2 at 2.62 Å), 5 Al (2 at 2.78, 1 at 2.83 and 2 at 2.86 Å) and 2 Mg at 2.98 Å", "Al4": "3 Pt (1 at 2.54, 1 at 2.62 and 1 at 2.63 Å), 6 Al at 2.72 to 3.19 Å and 3 Mg (1 at 2.96, 1 at 2.99 and 1 at 3.09 Å)"}, "lowest_mixture_of_other_formulas": [{"formula": "Mg4Pt9Al24", "space_group": "P-1", "share_of_atoms": 0.755, "formation_energy_eV_per_atom": -0.744, "structure_is_by_analogy": true}, {"formula": "Mg2PtAl3", "space_group": "P6_3/mmc", "share_of_atoms": 0.184, "formation_energy_eV_per_atom": -0.542, "structure_is_from": "Alexandria"}, {"formula": "Al", "share_of_atoms": 0.061}], "energy_above_that_mixture_meV_per_atom": 28}, "notes_on_the_results": {"notes": ["The relaxed crystal is itself among the listed phases, one built by analogy with a form of Ca₂Pt₃Al₉.", "No moments survive from a start with parallel spins."]}, "run_times": {"relaxation_and_ground_state": ["The learned potential PET-MAD, first guess at the structure, which DFT may not use (28 atoms): 11 s on 4 vCPUs (AMD EPYC).", "r²SCAN single point (28 atoms, 3×3×3 k-mesh, spin-polarised): 19 s on 4 vCPUs (AMD EPYC).", "r²SCAN single point, 3 runs (28 atoms): from 6 s (72 k-points, light settings) to 15 s (192 k-points) on 16 vCPUs (AMD EPYC), summing to 31 s.", "r²SCAN relaxation, 2 runs (28 atoms): 17 s (96 k-points, 5 steps) and 23 s (192 k-points, 4 steps) on 16 vCPUs.", "r²SCAN single point with band energies (28 atoms, 96 k-points, bands at 106 k-points): 20 s on 16 vCPUs (AMD EPYC).", "r²SCAN single point with density of states (28 atoms, 48 k-points, 384-point k-mesh for the density of states): 22 s on 16 vCPUs (Intel Xeon).", "r²SCAN+SOC single point with density of states (28 atoms, 48 k-points, 384-point k-mesh for the density of states): 52 s on 16 vCPUs (AMD EPYC).", "Together these used 46 vCPU-minutes."]}}